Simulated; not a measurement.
{"formula": "Cu2NiCr3Se8", "space_group": "R-3m", "property": "band gap", "method": {"name": "HSE06, without phonons or spin–orbit coupling", "program": "dft", "known_error": "In our tests HSE06 left no gap in two magnets that are measured to have one of about 1 eV or more."}, "notes": ["The calculation keeps the crystal's symmetry, so it could miss a gap that needs orbitals or charges to order, or atoms to pair.", "The remaining notes are on the crystal's structure and ground state.", "Without a U, r²SCAN can turn an insulating sulfide or selenide with moments into a metal, as r²SCAN did GaV₄S₈ in our tests, though most such metals had no gap in HSE06 either.", "r²SCAN can give a metal moments that are too large, or that the real one lacks, and can choose the wrong order."], "caution": "Some of these results are doubtful; see the notes after them.", "structure": {"cell": {"a": 7.251, "c": 18.037}, "sites": [["Cu", "6c", 0, 0, 0.3732], ["Ni", "3a", 0, 0, 0], ["Cr", "9d", 0.5, 0, 0.5], ["Se", "6c", 0, 0, 0.2422], ["Se", "18h", 0.1545, 0.8455, 0.0836]], "relaxed_in": "r²SCAN", "starting_structure": "a calculated one from the Materials Project"}, "values": {"band_gap_eV": 0.0}, "ground_state": {"method": "r²SCAN", "program": "dft", "energy_above_hull_meV_per_atom": 13, "band_gap_eV": 0.0, "magnetic_order": "antiferromagnetic", "kind_of_order_is_decided_in_this_method": false}, "notes_on_the_results": {"notes": ["The moments change markedly in HSE06: one on Ni is 0.87 μB, against 0.00 μB in r²SCAN.", "The remaining notes are on the crystal's structure and ground state.", "The magnetic order is undecided, since the lowest states are too close to rank with confidence."]}, "run_times": {"this_property": ["HSE06 single point with band energies, 2 runs (28 atoms, 25 k-points, bands at 6 k-points, spin-polarised): 3.1 to 4.1 min each on 32 vCPUs (AMD EPYC).", "PBEsol+U single point, 6 runs (28 atoms, 4 k-points, spin-polarised): 8 to 27 s each on 4 vCPUs, summing to 1.9 min.", "PBEsol+U search for the lowest filling of the orbitals (28 atoms, 4 k-points, spin-polarised, light settings): 27 s on 4 vCPUs (AMD EPYC 9R45).", "Together these used 4.0 vCPU-hours."]}}